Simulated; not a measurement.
{"formula": "Cu3(PO4)F3", "space_group": "R3", "property": "magnetic ground state among collinear orders", "method": {"name": "r²SCAN+U (U = 3 eV on Cu)", "program": "dft", "known_error": "It can choose the wrong order, or give one to a crystal that really has none, and on three antiferromagnets of divalent Cu in our tests, r²SCAN with a U made the strongest coupling 1.3 to 1.9 times the measured one. Its competing phases and elements may have used any of our builds. Put on one zero, their energies agreed within 0.13 meV per atom in nine of ten, but about one magnetic run in fifty ended in another state."}, "notes": ["The moments are spins alone, and a site's is that within a sphere whose radius is about 0.4 of its atom's shortest bond.", "A label such as O1 counts that element's sites, in the structure's order.", "In our tests on ten oxides and oxychlorides of divalent Cu, the gap in r²SCAN with a U missed measured ones by 0.4 eV on average, and was from 1.0 too narrow to 0.4 too wide."], "caution": "Some of these results are doubtful; see the notes after them.", "values": {"magnetic_order": "antiferromagnetic", "kind_of_order_is_decided_in_this_method": true, "net_moment_μB_per_formula_unit": 0.0, "site_moments_μB": {"Cu": [0.74, -0.74], "O1": [0.1, -0.1], "O2": [0.06, -0.06]}, "list_of_orders": [{"order": "the ground state's order (spins opposed in none of the Cu–Cu pairs at 3.32 Å and all at 3.48 Å)", "energy_meV_per_magnetic_atom": -12.9}, {"order": "spins opposed in 2/3 of the Cu–Cu pairs at 3.32 Å and all at 3.48 Å", "energy_meV_per_magnetic_atom": -8.1}, {"order": "spins opposed in none of the Cu–Cu pairs at 3.32 Å and 1/3 at 3.48 Å", "energy_meV_per_magnetic_atom": -6.6}, {"order": "spins opposed in none of the Cu–Cu pairs at 3.32 Å and 2/3 at 3.48 Å", "energy_meV_per_magnetic_atom": -6.3}, {"order": "parallel spins", "energy_meV_per_magnetic_atom": 0}]}, "structure": {"cell": {"a": 11.062, "c": 4.487}, "sites": [["Cu", "9b", 0.0319, 0.1866, 0], ["P", "3a", 0, 0, 0.5499], ["O", "3a", 0, 0, 0.1951], ["O", "9b", 0.0409, 0.8936, 0.6592], ["F", "9b", 0.1319, 0.3834, 0.9506]], "relaxed_in": "r²SCAN+U (U = 3 eV on Cu)", "starting_structure": "a calculated one from the Open Quantum Materials Database"}, "ground_state": {"method": "r²SCAN+U", "program": "dft", "energy_above_hull_meV_per_atom": 140}, "notes_on_the_results": {"notes": ["By their coarse meshes of k-points, the list's energies can be several meV off.", "Spins are parallel out to 3.31 Å, and opposed in all of the Cu–Cu pairs at 3.50 Å and in none at 4.35 Å. The spins form alternating (001) layers, 1.5 Å apart.", "This is the lowest state found from ten collinear starts. The list's distances and energies, per Cu, are from rougher runs with fewer k-points, on the structure relaxed from parallel spins. With the two compared states relaxed and with the full k-points, this state lies 14.0 meV per Cu below parallel spins. The list leaves out further states, from −6.3 up.", "The electrons with a U may settle in several states, and this is the lowest that a search found in this cell."]}}